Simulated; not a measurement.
{"formula": "Ba2BiTaO6", "space_group": "C2/m", "property": "band gap", "method": {"name": "HSE06, without phonons or spin–orbit coupling, but for the values that name the coupling", "program": "dft", "known_error": "In our tests on 25 oxides of early transition metals to which it gave 2 to 4 eV, HSE06 missed the measured gap, mostly an edge of absorption, by 0.4 eV on average, and was usually too wide."}, "notes": ["The change that spin–orbit coupling makes to the gap is from HSE06 made self-consistent with it.", "Coordinates of k are in the reciprocal axes of the conventional cell."], "values": {"band_gap_eV": 3.54, "gap_type": "indirect", "valence_top_at": "zone-boundary point k = (0.5, 0.5, 0)", "conduction_bottom_at": "zone-boundary point k = (1, 0, −0.5)", "least_direct_gap_eV": 3.6, "least_direct_gap_at": "zone-boundary point k = (1, 0, −0.5)", "band_gap_with_spin_orbit_eV": 2.91, "least_direct_gap_with_spin_orbit_eV": 2.96}, "measured": ["Measured on Ba2TaBiO6 (R-3): band gap 3.2 eV (film, 40 nm, optical absorption)."], "structure": {"cell": {"a": 10.462, "b": 6.046, "c": 6.109, "beta": 125.29}, "sites": [["Ba", "4i", 0.2489, 0, 0.7442], ["Bi", "2a", 0, 0, 0], ["Ta", "2d", 0, 0.5, 0.5], ["O", "4i", 0.2712, 0, 0.2072], ["O", "8j", 0.0347, 0.2678, 0.3073]], "relaxed_in": "r²SCAN", "starting_structure": "a calculated one from the Materials Project"}, "ground_state": {"method": "r²SCAN", "program": "dft", "energy_above_hull_meV_per_atom": 10, "band_gap_eV": 2.84, "band_gap_with_spin_orbit_eV": 2.25, "magnetic_order": "none"}, "run_times": {"this_property": ["HSE06 single point with band energies, 2 runs (10 atoms): 18 s (3×3×3 k-mesh, bands at 2 k-points) and 40 s (4×4×4 k-mesh, bands at 1 k-point) on 16 vCPUs.", "HSE06+SOC single point with band energies (10 atoms, 3×3×3 k-mesh, bands at 2 k-points): 2.3 min on 16 vCPUs (Intel Xeon).", "Together these used 53 vCPU-minutes."]}}